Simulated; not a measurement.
{"material": "amorphous B₀.₆Hf₀.₄O₁.₇ on 4H-SiC", "family": "amorphous insulators on GaN and silicon carbide", "design": {"channel": "4H-SiC", "host": "B", "guest": "Hf", "share": 0.4, "nitrogen": 0}, "what": "one cell of amorphous B₀.₆Hf₀.₄O₁.₇", "formula": "Hf17B26O73", "method": "Quenched from the melt with the learned potential PET-MAD, which also gave the vibrations, and relaxed with its cell in r²SCAN (our DFT code). The gap with vibrations is from one snapshot, so its difference from the gap at rest is noisy. A gap is at Γ. It passes over one filled level for every 20 anions, and up to as many empty ones that are spread over fewer than ten atoms. The optical permittivity is from r²SCAN in VASP.", "check_against_measurements": {"summary": "Barriers for holes were compared with 18 photoemission values from three groups, mostly of simple oxides on GaN. A change of insulator within one group's values was 0.63 eV off, against 1.03 eV for predicting no change, but among the metal oxides alone it was hardly better than predicting no change. Barriers for electrons failed the same check (1.6 eV off, no better than no change), and oxynitrides, the interface's own dipole and the other properties are unchecked.", "properties": {"barrier for holes": {"bar": "missed, with an error in a change of 0.63 eV, where 0.5 was allowed and predicting no change gives 1.03", "least_change_taken_as_resolved": "0.65 eV"}}, "failed": {"barrier for electrons": "an error in a change of 1.63 eV, against a bar of 0.50 and 1.60 for predicting no change"}}, "known_limit": "Against 12 measured cases on GaN and SiC, ten of this method's conduction edges were within about 0.8 eV, as often high as low. MgO's was about 3 eV too low, and that of an oxide of Al and Ti 1.5 eV too high. So a change in the barrier for electrons between insulators was no better than predicting none.", "caveats": ["By our own rule, a cell is partly crystallised if its cations' strongest Bragg peak is over half a perfect crystal's. Glassy ones have 0.15 to 0.4 of it, and some lie between.", "The hybrid's gaps of these glasses can miss those of real films by about 2 eV either way. Silica's is 9.9 eV against a measured 8.9 (Afanas'ev and Stesmans, 2000), and MgO's barriers on GaN are 2.3 eV for holes and 0.1 for electrons, against a measured 1.2 and 2.8 (Supardan and colleagues, 2019)."], "quench_ps": 14.1, "partly_crystallised": false, "density_g_cm3": 4.667, "optical_permittivity_zz": 2.722, "gap_ev": {"r2scan": 5.24, "hse06": 6.39, "dielectric_dependent_pbe0": 8.191, "dielectric_dependent_pbe0_with_vibrations": 7.835}, "cations": {"B": {"anions_around": 3.0, "median_bond_angstrom": 1.374}, "Hf": {"anions_around": 6.118, "median_bond_angstrom": 2.097}}, "largest_force_left_ev_angstrom": 0.051, "structure_from_learned_potential": {"lattice_angstrom": [[11.721, 0.0, 0.0], [0.0, 11.721, 0.0], [0.0, 0.0, 11.721]], "sites_fractional": [["O", 0.1617, 0.5153, 0.76], ["O", 0.7979, 0.4035, 0.4591], ["O", 0.8325, 0.1227, 0.3986], ["O", 0.6213, 0.138, 0.0405], ["B", 0.3029, 0.7934, 0.6829], ["B", 0.9095, 0.1601, 0.8146], ["B", 0.4667, 0.6373, 0.2605], ["B", 0.3151, 0.0107, 0.5121], ["O", 0.6592, 0.7693, 0.9163], ["O", 0.63, 0.9019, 0.7667], ["O", 0.2348, 0.8663, 0.0254], ["B", 0.6105, 0.8121, 0.0114], ["O", 0.4399, 0.5557, 0.3381], ["O", 0.2196, 0.9883, 0.4438], ["B", 0.6928, 0.5364, 0.0893], ["Hf", 0.9362, 0.1104, 0.2556], ["B", 0.4277, 0.6797, 0.0573], ["O", 0.9776, 0.9539, 0.2798], ["O", 0.0346, 0.6535, 0.4373], ["B", 0.1363, 0.8546, 0.9635], ["O", 0.7149, 0.6415, 0.1359], ["B", 0.9159, 0.1931, 0.0043], ["O", 0.052, 0.2283, 0.2811], ["B", 0.7267, 0.1485, 0.0811], ["O", 0.4077, 0.9461, 0.4945], ["O", 0.9699, 0.2244, 0.9006], ["B", 0.6306, 0.337, 0.2728], ["O", 0.3614, 0.2987, 0.6926], ["O", 0.4016, 0.9674, 0.0817], ["O", 0.2249, 0.0619, 0.0731], ["O", 0.0251, 0.8856, 0.5132], ["O", 0.5802, 0.5076, 0.0693], ["O", 0.0047, 0.6914, 0.6629], ["B", 0.2864, 0.9642, 0.0634], ["O", 0.7054, 0.5813, 0.4353], ["O", 0.5777, 0.3274, 0.1667], ["O", 0.3678, 0.3962, 0.5143], ["O", 0.1518, 0.5515, 0.2994], ["O", 0.134, 0.7609, 0.3092], ["B", 0.1088, 0.6478, 0.3473], ["Hf", 0.083, 0.3846, 0.2314], ["Hf", 0.5331, 0.9164, 0.6324], ["O", 0.401, 0.6381, 0.1625], ["Hf", 0.4608, 0.1323, 0.0854], ["O", 0.8547, 0.2071, 0.729], ["O", 0.2856, 0.0697, 0.6096], ["O", 0.5285, 0.0577, 0.2379], ["O", 0.677, 0.4414, 0.297], ["Hf", 0.2983, 0.4963, 0.4002], ["O", 0.1724, 0.3412, 0.8684], ["Hf", 0.9625, 0.8124, 0.3711], ["B", 0.1723, 0.3917, 0.9779], ["Hf", 0.2738, 0.8228, 0.4046], ["O", 0.395, 0.853, 0.7132], ["O", 0.1667, 0.3097, 0.0609], ["O", 0.27, 0.6892, 0.7283], ["O", 0.3712, 0.8466, 0.2803], ["O", 0.0344, 0.9142, 0.7404], ["Hf", 0.5264, 0.8843, 0.209], ["B", 0.4077, 0.3164, 0.5862], ["O", 0.8358, 0.9873, 0.6156], ["Hf", 0.1408, 0.1592, 0.9687], ["O", 0.1393, 0.4692, 0.5314], ["B", 0.5218, 0.4178, 0.1152], ["O", 0.9102, 0.5944, 0.1557], ["O", 0.2663, 0.3819, 0.2651], ["O", 0.3703, 0.6509, 0.9621], ["O", 0.5515, 0.7155, 0.2831], ["Hf", 0.3483, 0.151, 0.7678], ["O", 0.4055, 0.4139, 0.1161], ["O", 0.8311, 0.7881, 0.4861], ["O", 0.6458, 0.8962, 0.0797], ["B", 0.8888, 0.4886, 0.1061], ["B", 0.0722, 0.384, 0.5763], ["O", 0.0982, 0.3384, 0.6819], ["O", 0.6533, 0.9073, 0.3332], ["B", 0.8191, 0.6616, 0.1872], ["O", 0.2694, 0.6555, 0.4706], ["O", 0.803, 0.2037, 0.0093], ["O", 0.6314, 0.249, 0.3435], ["O", 0.6096, 0.0775, 0.5224], ["B", 0.3459, 0.3384, 0.188], ["B", 0.5366, 0.1457, 0.585], ["Hf", 0.2233, 0.629, 0.8907], ["B", 0.0052, 0.9673, 0.8396], ["B", 0.6965, 0.8216, 0.8175], ["B", 0.7259, 0.4763, 0.3988], ["O", 0.9715, 0.4097, 0.1044], ["O", 0.8289, 0.7391, 0.2725], ["O", 0.0338, 0.1235, 0.5707], ["Hf", 0.1223, 0.9906, 0.6054], ["B", 0.9122, 0.3968, 0.4381], ["O", 0.2251, 0.8262, 0.5991], ["O", 0.0661, 0.9489, 0.9397], ["Hf", 0.6608, 0.0836, 0.3468], ["O", 0.4966, 0.0944, 0.6845], ["O", 0.9877, 0.1403, 0.0779], ["O", 0.3659, 0.2274, 0.1853], ["O", 0.175, 0.5033, 0.9949], ["O", 0.1872, 0.106, 0.8127], ["B", 0.1457, 0.4001, 0.7671], ["Hf", 0.6793, 0.7459, 0.409], ["O", 0.3873, 0.1679, 0.9293], ["O", 0.7811, 0.4644, 0.0641], ["O", 0.5098, 0.7639, 0.0575], ["Hf", 0.871, 0.1368, 0.5709], ["O", 0.7957, 0.787, 0.7695], ["O", 0.1125, 0.7502, 0.923], ["Hf", 0.8964, 0.8255, 0.642], ["Hf", 0.1425, 0.6321, 0.6045], ["O", 0.7666, 0.1138, 0.1879], ["O", 0.5902, 0.7907, 0.5416], ["O", 0.9612, 0.4299, 0.3413], ["O", 0.4981, 0.2485, 0.5481], ["O", 0.9737, 0.3444, 0.5269], ["O", 0.9179, 0.0441, 0.8397]]}, "structure_after_r2scan": {"lattice_angstrom": [[11.614, -0.347, -0.075], [-0.347, 11.897, 0.14], [-0.075, 0.14, 11.557]], "sites_fractional": [["O", 0.1531, 0.5117, 0.7574], ["O", 0.7964, 0.428, 0.4688], ["O", 0.8356, 0.1233, 0.3979], ["O", 0.6159, 0.1585, 0.0439], ["B", 0.3065, 0.7925, 0.6818], ["B", 0.9187, 0.1434, 0.8121], ["B", 0.4652, 0.6424, 0.2566], ["B", 0.324, 0.0121, 0.5095], ["O", 0.6646, 0.7768, 0.9225], ["O", 0.6427, 0.9078, 0.7683], ["O", 0.24, 0.8625, 0.0244], ["B", 0.6112, 0.8241, 0.0103], ["O", 0.4379, 0.5616, 0.3376], ["O", 0.2275, 0.9891, 0.4398], ["B", 0.6854, 0.535, 0.084], ["Hf", 0.9375, 0.1088, 0.2529], ["B", 0.4253, 0.686, 0.0508], ["O", 0.9774, 0.956, 0.2833], ["O", 0.0346, 0.6484, 0.4374], ["B", 0.137, 0.845, 0.9659], ["O", 0.7098, 0.6387, 0.1301], ["B", 0.9245, 0.1773, 0.999], ["O", 0.0472, 0.2344, 0.2824], ["B", 0.7265, 0.152, 0.077], ["O", 0.4163, 0.952, 0.4934], ["O", 0.9844, 0.2076, 0.8963], ["B", 0.6283, 0.3427, 0.2782], ["O", 0.3668, 0.2954, 0.6928], ["O", 0.4037, 0.9791, 0.0807], ["O", 0.2186, 0.049, 0.0843], ["O", 0.0332, 0.8795, 0.5106], ["O", 0.5708, 0.5039, 0.0636], ["O", 0.0043, 0.6858, 0.6646], ["B", 0.2866, 0.9624, 0.0662], ["O", 0.6868, 0.5887, 0.4413], ["O", 0.5633, 0.331, 0.176], ["O", 0.3737, 0.3939, 0.5115], ["O", 0.1499, 0.5539, 0.2973], ["O", 0.1324, 0.7596, 0.3043], ["B", 0.1075, 0.646, 0.3451], ["Hf", 0.0761, 0.3902, 0.229], ["Hf", 0.5419, 0.9233, 0.6341], ["O", 0.4, 0.6379, 0.1561], ["Hf", 0.4566, 0.1461, 0.1014], ["O", 0.8606, 0.1904, 0.7274], ["O", 0.297, 0.0684, 0.6088], ["O", 0.5255, 0.0636, 0.2429], ["O", 0.67, 0.4492, 0.3028], ["Hf", 0.296, 0.4977, 0.4048], ["O", 0.1809, 0.342, 0.8673], ["Hf", 0.9659, 0.8103, 0.3661], ["B", 0.1731, 0.3887, 0.9782], ["Hf", 0.274, 0.8246, 0.4042], ["O", 0.4018, 0.8523, 0.7147], ["O", 0.1636, 0.3072, 0.0632], ["O", 0.2693, 0.6875, 0.7263], ["O", 0.3712, 0.8465, 0.2775], ["O", 0.0404, 0.9076, 0.7401], ["Hf", 0.527, 0.8931, 0.2057], ["B", 0.4135, 0.3149, 0.5844], ["O", 0.8464, 0.9767, 0.6073], ["Hf", 0.1613, 0.1561, 0.9701], ["O", 0.1366, 0.4653, 0.5277], ["B", 0.5097, 0.4174, 0.117], ["O", 0.905, 0.5946, 0.1564], ["O", 0.2592, 0.3842, 0.2716], ["O", 0.3696, 0.6542, 0.9534], ["O", 0.5507, 0.7248, 0.2773], ["Hf", 0.3516, 0.1497, 0.7698], ["O", 0.3926, 0.4082, 0.1151], ["O", 0.8344, 0.7817, 0.4827], ["O", 0.6477, 0.9106, 0.0759], ["B", 0.8816, 0.4909, 0.1045], ["B", 0.0676, 0.3782, 0.5747], ["O", 0.0978, 0.3321, 0.6806], ["O", 0.6552, 0.9159, 0.3333], ["B", 0.8154, 0.6602, 0.1836], ["O", 0.2703, 0.6574, 0.4695], ["O", 0.8098, 0.1859, 0.9966], ["O", 0.6424, 0.2529, 0.3454], ["O", 0.6158, 0.0864, 0.5315], ["B", 0.3328, 0.3357, 0.1955], ["B", 0.5425, 0.1515, 0.5926], ["Hf", 0.2171, 0.6261, 0.8887], ["B", 0.0097, 0.9562, 0.8404], ["B", 0.7022, 0.8241, 0.8189], ["B", 0.7178, 0.4892, 0.4062], ["O", 0.9632, 0.4158, 0.1002], ["O", 0.8273, 0.7382, 0.267], ["O", 0.0466, 0.1195, 0.5643], ["Hf", 0.1293, 0.9891, 0.6033], ["B", 0.904, 0.401, 0.4392], ["O", 0.2297, 0.8259, 0.5966], ["O", 0.0655, 0.9333, 0.9434], ["Hf", 0.6639, 0.09, 0.3511], ["O", 0.5041, 0.0998, 0.6955], ["O", 0.9929, 0.1315, 0.0799], ["O", 0.3516, 0.2266, 0.2008], ["O", 0.1722, 0.4984, 0.9959], ["O", 0.1872, 0.0995, 0.8075], ["B", 0.1453, 0.3967, 0.7658], ["Hf", 0.6758, 0.7521, 0.4105], ["O", 0.3577, 0.1766, 0.9427], ["O", 0.771, 0.4648, 0.0625], ["O", 0.5038, 0.7777, 0.0517], ["Hf", 0.8825, 0.1289, 0.569], ["O", 0.7945, 0.7826, 0.7679], ["O", 0.1109, 0.7407, 0.927], ["Hf", 0.9009, 0.8176, 0.6412], ["Hf", 0.1369, 0.6287, 0.6013], ["O", 0.7651, 0.1198, 0.1872], ["O", 0.5924, 0.8005, 0.5435], ["O", 0.9528, 0.4261, 0.3381], ["O", 0.5029, 0.2496, 0.5493], ["O", 0.9636, 0.34, 0.5271], ["O", 0.9237, 0.0291, 0.8369]]}, "run_times": ["r²SCAN and HSE06 on the channel's crystal in our DFT code (8 atoms): 8 s on 16 vCPUs (Intel Xeon).", "melt, quench and vibrations of the glass with PET-MAD, 6 runs (116 atoms): 936 to 1,379 s each on 4 vCPUs (Intel Xeon).", "r²SCAN relaxation of the glass in our DFT code, 6 runs (116 atoms): 225 to 926 s each on 16 vCPUs (AMD EPYC).", "levels of the glass in our DFT code, once with HSE06 and twice with dielectric-dependent PBE0, 6 runs (116 atoms): 407 to 708 s each on 16 vCPUs (AMD EPYC, Intel Xeon).", "melt and quench of the insulator on the channel with PET-MAD, 10 runs (288 atoms): 691 to 1,654 s each on 16 vCPUs (AMD EPYC, Intel Xeon).", "r²SCAN relaxation of the stack in our DFT code, 10 runs (384 atoms): 227 to 401 s each on 16 vCPUs (Intel Xeon)."]}